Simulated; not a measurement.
{"formula": "CdZn4Se5", "space_group": "I-4m2", "property": "barrier to an ion's migration", "of": {"ion": "Zn", "charge": 2, "mechanism": "vacancy", "path": "the easiest"}, "method": {"name": "r²SCAN in a supercell, on paths from nudged elastic bands in the learned potential PET-MAD", "program": "The DFT code, with UPET 0.3.1 and ASE 3.30 for the paths", "known_error": "For doubly charged ions in crystals without moments we have compared only four barriers with measurements, which plain r²SCAN missed by 0.1 to 0.3 eV, three of them too low."}, "notes": ["The barrier is the least energy, above the lowest form of one isolated vacancy, at which the hops that were found join into an endless path. The energy to make the vacancy, its binding to other defects, and zero-point motion are left out.", "The supercell has 90 atoms and repeats every 12.2 Å, with the crystal's lattice held. The vacancy is made by removing Zn²⁺, against a uniform background charge, so no polaron goes with it.", "The potential's own figures, the neighbours at the saddle and the size corrections come from structures that the learned potential PET-MAD relaxed and DFT didn't. The potential was trained on r²SCAN, and has no notion of charge.", "Each energy has its own size correction, for the strain between the defect and its periodic copies, which the potential finds in a cell of 180 atoms. By a sum over point charges, the charge's interaction with its copies makes the barrier too high by about 0.7 eV divided by the static permittivity, which wasn't calculated.", "An element's sites are numbered in the order in which the structure lists them.", "The search follows a limited number of forms and hops, and can miss a lower path.", "Fixed settings of the search for hops, unless a run says otherwise: BFGS relaxes the defect's forms to 0.015 eV/Å or for 150 steps, whichever comes first. Each hop is first relaxed halfway along, in up to 5 of the roomiest ways past the atoms in between. Only hops that may bear on a barrier, and a few more, get a band, by one of those ways. Another way gets one only if its middle lies below that band's top, so a lower way can be missed. A band starts with 5 to 9 images between its ends, and has springs of 1 eV/Å² and the improved tangent. FIRE moves it to 0.3 eV/Å or for 25 steps, and then, with its top image climbing and looser limits for the others, to 0.04 eV/Å or for 80 steps. A band that passes a resting place is split there. A top image that hasn't settled is then moved on its own, by BFGS. A hop is given up if its ends relax to other places, if over 0.12 eV/Å is left on its top image, or if an atom jumps over 2.2 Å between images. In a larger cell BFGS relaxes each form and saddle to 0.01 eV/Å or for 110 steps, with a saddle kept from moving along its unstable mode, or along its band if none is found. It counts as lost there if its fastest atom's distance to one of its 4 nearest neighbours changes by over 0.3 Å. Any band still running 120 minutes into the search is stopped, and so is any relaxation at 180 minutes.", "Fixed settings of the denser bands in PET-MAD: up to 12 hops that still have no saddle, and may decide the easiest path or the barrier that was asked for, get such bands from two starts, and keep the lower. Those have 7 to 35 images between their ends, whatever number the run has set, and springs of 5 eV/Å². FIRE moves them whole for up to 250 steps, and only then do their top images climb, by BFGS. They are given up 220 minutes into the search, and in this potential the search's other two limits on time are 180 minutes longer than usual.", "Fixed settings of DFT's correction of a hop: it takes up to 10 quasi-Newton steps, which start from the potential's force constants and move no atom over 0.2 Å. They end once the next is predicted to change the energy by under 0.02 eV, or 0.06 after the last that is allowed, and that change is added. A saddle whose first forces reach 0.15 eV/Å (rms) is also tested by a step off it, if any step is left.", "The remaining notes are on the crystal's structure and ground state.", "The gap in r²SCAN is typically 20 to 30% too narrow, by our tests."], "caution": "The crystal's structure or ground state is in some doubt; see the notes after the results.", "values": {"barrier_eV": 1.19, "path_crosses_the_crystal": "along a, or along a like direction in a separate row", "hops_calculated_in_DFT": [{"between": "Zn2 and Zn2", "length_Å": 4.06, "direction": "along a", "saddle_above_the_lowest_form_eV": 1.19}, {"between": "Zn2 and Zn1", "length_Å": 4.0, "saddle_above_the_lowest_form_eV": 1.27}, {"between": "Zn1 and Zn1", "length_Å": 4.0, "saddle_above_the_lowest_form_eV": 1.3}, {"between": "Zn2 and Zn2", "length_Å": 4.06, "direction": "along a", "saddle_above_the_lowest_form_eV": 1.38}], "energy_above_the_lowest_form_eV": {"Zn2": 0.0, "Zn1": 0.06}, "neighbours_of_the_moving_ion": {"at_the_limiting_saddle": "1 Se at 2.32 Å, 4 more Se at 2.76 Å and 2 Cd at 3.32 Å", "nearest_other_atom_there": "Se at 4.05 Å", "nearest_Se_there_had_they_not_moved": "2.06 Å", "nearest_Se_when_it_is_on_its_lattice_site": "4 at 2.46 Å"}, "size_correction_in_the_barrier_eV": -0.08, "by_the_learned_potential_alone": {"barrier_eV": 1.24, "energies_along_the_limiting_hop_without_size_correction_eV": [0.0, 0.24, 0.68, 1.12, 1.32, 1.11, 0.67, 0.23, 0.0], "limiting_hop_bows_by_Å": 0.7}}, "structure": {"cell": {"a": 4.057, "c": 28.986}, "sites": [["Cd", "2a", 0, 0, 0], ["Zn", "4e", 0, 0, 0.2019], ["Zn", "4e", 0, 0, 0.3944], ["Se", "2c", 0, 0.5, 0.25], ["Se", "4f", 0, 0.5, 0.0578], ["Se", "4f", 0, 0.5, 0.6537]], "relaxed_in": "r²SCAN", "starting_structure": "a calculated one from the Materials Project"}, "ground_state": {"method": "r²SCAN", "program": "dft", "energy_above_hull_meV_per_atom": 9, "magnetic_order": "none"}, "notes_on_the_results": {"notes": ["As the potential relaxes it, without DFT, the vacancy is lowest at Zn2. It is 0.05 eV higher at Zn1.", "For the lowest vacancy, the limiting saddle, the other form and the other saddles, DFT's energy is that of a structure which the potential relaxed and DFT didn't, since DFT's forces on it were already small.", "On the potential's vacancy and saddle, r²SCAN found forces of 0.04 eV/Å (rms), for which the change from relaxing, under 0.02 eV, was only estimated.", "Of 10 candidate hops, the potential has a finished band for 9. With no correction for the cell's size, it has the limiting hop's top at 1.32 eV. The lowest hops that this calculation left to the potential are one from Zn1 to Zn1, of 4.06 Å along a, with its top at 1.56 eV; another from Zn1 to Zn1, of 4.06 Å along a, at 1.58 eV; one from Zn2 to Zn2, of 5.74 Å along ⟨110⟩, at 1.77 eV. Those with no finished band include one from Zn1 to Zn1, of 5.74 Å along ⟨110⟩, whose roughly relaxed middle lies at 2.03 eV.", "By the potential alone, on structures that it relaxed and with its size corrections, joining hops into one network in the ab plane takes 0.07 eV more than its own easiest path.", "Joining hops into one network in all three directions takes 2.01 eV, by a calculation that rests partly on structures which only the potential relaxed. The search tries no hop longer than 6.3 Å, and the 2.01 eV hop is nearly that long, so it may have missed a lower path. The 2.01 eV is by Zn's own sites alone, and a path by way of Cd's is probably lower.", "In the supercell the potential has 1.32 eV for the saddle that limits its own easiest path, and on the same structures, with no atom moved, a second potential, PET-OMat, has 1.19 eV.", "The remaining notes are on the crystal's structure and ground state.", "Learned potentials relaxed some other structures of this formula and put them higher, and DFT didn't calculate them, so one may still be lower."]}, "run_times": {"this_property": ["The learned potential PET-MAD, relaxations and nudged elastic bands for a vacancy's hops, then single points of the smaller cell in PET-OMat (89 atoms, at least 9 paths, minima and saddles relaxed again with 179 atoms): 7.7 min on 16 vCPUs (AMD EPYC).", "The learned potential PET-MAD, finite-difference Hessian to precondition DFT's steps, 6 runs (89 atoms): 54 to 82 s each on 4 vCPUs, summing to 6.0 min.", "r²SCAN single point, 6 runs (89 atoms, 1 k-point, charged cell): 21 to 26 s each on 16 vCPUs (AMD EPYC), summing to 2.3 min.", "Together these used 3.1 vCPU-hours."]}}